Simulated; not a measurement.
{"formula": "VCrSi4", "space_group": "C2/m", "property": "orbital make-up of the electronic states", "method": {"name": "r²SCAN, with Löwdin's projections of the states", "program": "our DFT code", "known_error": "In our tests on 61 crystals, our DFT code and VASP agreed within 0.05 eV on a centre and 1 point on a share nine times in ten, but another choice of orbitals often changes a share by 10 to 60% of itself, and typically moves a centre by 0.1 eV, or by 0.3 for an early metal's d and 0.7 for a metal's p."}, "notes": ["Our DFT code projects the states on free atoms' orbitals, made orthogonal by Löwdin's method, and our own script averages over energy, so counts and shares are approximate.", "A shell's centre is the mean energy of the middle 80% of its filled states, over all its element's atoms, and its marks are the means around their 10% and 90% points. Its count includes its share of the bonds, so a formally empty shell has one too.", "Energies are from the Fermi level, and states are counted down to −17 eV. A shell may have gaps between its marks, so its centre is a mean and needn't be a level. Weight in a distant band can pull a mark far out, and the centre too.", "Densities of states are of both spins, and are converged to about 5%, except beside narrow peaks and in dips. Those at the Fermi level are averaged over about 0.1 eV, so beside a steep edge they take in its tail.", "The rest of the states lies in shells that aren't named, such as most elements' outer s, or in no orbital, as between the atoms. Most metals' empty p shells aren't projected on, so their neighbours' counts and shares take in part of that weight.", "The remaining notes are on the crystal's structure and ground state.", "r²SCAN puts the magnetic metals Cr, Fe and Co too low in energy beside many of their compounds, so one that has been made can seem unstable, most of all where that element is among its competing phases."], "values": {"filled_shells": {"V 3d": {"electrons_per_atom": 4.3, "centre_eV": -1.83, "lower_mark_eV": -5.8, "upper_mark_eV": -0.4}, "Cr 3d": {"electrons_per_atom": 5.6, "centre_eV": -2.0, "lower_mark_eV": -5.9, "upper_mark_eV": -0.6}, "Si 3p": {"electrons_per_atom": 2.7, "centre_eV": -4.68, "lower_mark_eV": -10.1, "upper_mark_eV": -1.4}}, "states_at_the_fermi_level_per_eV_per_atom": 0.4, "mean_states_per_eV_per_atom_in_ranges_from_the_fermi_level": {"−1.5 to 0 eV": 0.64, "−0.3 to 0 eV": 0.4, "0 to 0.3 eV": 0.38, "0 to 1.5 eV": 0.24}, "shares_at_the_fermi_level_percent": {"V 3d": 47, "Cr 3d": 37, "Si 3p": 11, "the rest": 4}, "states_at_the_fermi_level_per_eV_per_atom_of_its_element": {"V 3d": 1.13, "Cr 3d": 0.88, "Si 3p": 0.068}}, "structure": {"cell": {"a": 8.217, "b": 3.063, "c": 6.214, "beta": 112.17}, "sites": [["V", "2a", 0, 0, 0], ["Cr", "2c", 0, 0, 0.5], ["Si", "4i", 0.3357, 0, 0.1721], ["Si", "4i", 0.3372, 0, 0.6645]], "relaxed_in": "r²SCAN", "starting_structure": "a calculated one from the Alexandria database"}, "ground_state": {"method": "r²SCAN", "program": "our DFT code", "energy_above_hull_meV_per_atom": 44, "magnetic_order": "none"}, "notes_on_the_results": {"notes": ["Within 1.5 eV of the Fermi level the density of states, per eV and atom and averaged over about 0.1 eV, is highest (1.42) at the lower end of that range. Within 1.5 eV of the Fermi level it is lowest (0.13) at +0.80 eV.", "The remaining notes are on the crystal's structure and ground state.", "Another structure of this formula, one from the Materials Project in space group P2, lies 21 meV per atom below the crystal."]}, "run_times": {"this_property": ["Our DFT code, r²SCAN single point with density of states (6 atoms, 12×12×12 k-mesh, 23×23×23 k-mesh for the density of states): 84 s on 16 vCPUs (Intel Xeon)."]}}